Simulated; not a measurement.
{"formula": "TaAs", "space_group": "I4_1md", "property": "barrier to an atom's migration", "of": {"atom": "As", "mechanism": "interstitial", "path": "the easiest"}, "method": {"name": "r²SCAN in a supercell, on paths from nudged elastic bands in the learned potential PET-MAD", "program": "Our DFT code, with UPET 0.3.1 and ASE 3.30 for the paths"}, "notes": ["The barrier is the least energy, above the lowest form of one isolated interstitial, at which the hops that were found join into an endless path. The energy to make the interstitial, its binding to other defects, and zero-point motion are left out.", "The potential's own values and the hops' lengths come from structures that the learned potential PET-MAD relaxed and DFT didn't. The potential was trained on r²SCAN.", "Fixed settings of the search for hops, unless a run says otherwise: BFGS relaxes the defect's forms to 0.015 eV/Å or for 150 steps, whichever comes first. A band starts with 5 to 9 images between its ends, and has springs of 1 eV/Å² and the improved tangent. FIRE moves it to 0.3 eV/Å or for 25 steps, and then, with its top image climbing and looser limits for the others, to 0.04 eV/Å or for 80 steps. A band that passes a resting place is split there. A top image that hasn't settled is then moved on its own, by BFGS. A hop is given up if its ends relax to other places, if over 0.12 eV/Å is left on its top image, or if an atom jumps over 2.2 Å between images. In a larger cell BFGS relaxes each form and saddle to 0.01 eV/Å or for 110 steps, with a saddle kept from moving along its band. Any band still running 120 minutes into the search is stopped, and so is any relaxation at 180 minutes.", "Fixed settings of DFT's correction of a hop: it takes up to 10 quasi-Newton steps, which start from the potential's force constants and move no atom over 0.2 Å. They end once the next is predicted to change the energy by under 0.02 eV, or 0.06 after the last that is allowed, and that change is added. A saddle whose first forces reach 0.15 eV/Å (rms) is also tested by a step off it.", "The values leave out spin–orbit coupling."], "caution": "Some of these results are doubtful; see the notes after them.", "structure": {"cell": {"a": 3.442, "c": 11.713}, "sites": [["Ta", "4a", 0, 0, 0], ["As", "4a", 0, 0, 0.4174]], "relaxed_in": "r²SCAN", "starting_structure": "a calculated one from the Materials Project"}, "values": {"barrier_eV": 1.4, "path_crosses_the_crystal": "along a, or along a like direction in a separate row", "hops_calculated_in_DFT": [{"between": "form B and form B", "atoms_move_by_Å": [1.99, 1.99], "saddle_above_the_lowest_form_eV": 1.4}, {"between": "form A and form B", "length_Å": 1.72, "direction": "along a", "saddle_above_the_lowest_form_eV": 1.54}, {"between": "form A and form A", "length_Å": 3.39, "direction": "along ⟨201⟩", "saddle_above_the_lowest_form_eV": 1.59}, {"between": "form A and form A", "length_Å": 3.44, "direction": "along a", "saddle_above_the_lowest_form_eV": 1.67}, {"between": "form B and form B", "atoms_move_by_Å": [1.99, 1.94], "saddle_above_the_lowest_form_eV": 1.84}], "energy_above_the_lowest_form_eV": {"form A": 0.0, "form B": 1.06}, "neighbours_of_the_atom_that_moves_farthest": {"at_the_limiting_saddle": "3 As at 2.44 to 2.67 Å and 4 Ta at 2.45 to 2.59 Å", "nearest_other_atom_there": "Ta at 3.16 Å", "nearest_As_when_it_is_on_its_lattice_site": "8 at 3.40 to 3.44 Å"}, "by_the_learned_potential_alone": {"barrier_without_size_correction_eV": 0.92, "energies_along_the_limiting_hop_without_size_correction_eV": [0.22, 0.51, 0.74, 0.92, 0.79, 0.56, 0.22], "limiting_hop_bows_by_Å": 0.0}}, "ground_state": {"method": "r²SCAN", "program": "our DFT code", "energy_above_hull_meV_per_atom": 0, "magnetic_order": "none"}, "notes_on_the_results": {"notes": ["The supercell has 64 atoms and repeats every 9.7 Å, with the crystal's lattice held. The interstitial is neutral, since the crystal comes out as a metal. If the real one has a gap, its interstitial may be charged, and have another barrier.", "As the potential relaxes it in this supercell, without DFT, the interstitial can rest in several forms. Form A is at (0.50, 0.00, 0.58), with 3 Ta at 2.37 Å and 6 As at 2.68 Å. Form B, which is 0.22 eV higher, is at (0.00, 0.00, 0.58), with 3 As at 2.37 to 2.43 Å and 6 Ta at 2.54 to 2.60 Å.", "The barrier isn't corrected for the strain between the defect and its periodic copies, which is often worth 0.1 eV. The potential's correction, from a cell of 256 atoms (18.1 Å), wasn't applied, since the potential is too far from r²SCAN here.", "On the potential's interstitial and saddle, r²SCAN found forces of 0.15 eV/Å (rms). Relaxing them in r²SCAN moved atoms by up to 0.07 Å. That took 1 step for the interstitial and 1 step for the saddle.", "By the potential alone, on structures that it relaxed and with its size corrections, joining hops into one network in the ab plane takes 0.05 eV more than its own easiest path. That is in doubt, since it rests on a hop that lies at 1.18 eV in the smaller cell, and whose fall of 0.26 eV in the larger is too great to be relied on.", "Joining hops into one network in all three directions takes 1.59 eV, by a calculation that rests partly on structures which only the potential relaxed.", "The saddle that limits the potential's easiest path in the larger cell lies there at 0.92 eV, against 1.18 eV in the supercell, so the cell's size may matter more than usual.", "In the supercell the potential has 1.18 eV for the saddle that limits its own easiest path, and on the same structures, with no atom moved, a second potential, PET-OMat, has 1.06 eV.", "The search follows a limited number of forms and hops, and can miss a lower path. Of 16 candidate hops, 15 were followed to a saddle, and 10 of those proved to be several hops in a row.", "The remaining notes are on the crystal's structure and ground state.", "Only estimates put some other structures of this formula higher, so one may still be lower. They rest partly on a stored DFT result in VASP's r²SCAN, shifted by a fit to the scale of our DFT code's r²SCAN, and partly on a structure that a learned potential relaxed, and DFT didn't.", "The ground state's bands, in r²SCAN, touch or overlap only slightly, and that functional can close a real gap."]}, "run_times": {"this_property": ["The learned potential PET-MAD, relaxations and nudged elastic bands for an interstitial's hops (65 atoms, at least 15 paths, minima and saddles relaxed again with 257 atoms): 19 min on 16 vCPUs (Intel Xeon).", "The learned potential PET-MAD, finite-difference Hessian to precondition DFT's steps, 7 runs (65 atoms): 41 to 70 s each on 4 vCPUs, summing to 7.2 min.", "Our DFT code, r²SCAN single point, 27 runs (65 atoms, 54 k-points): 2.6 to 9.0 min each on 16 vCPUs, summing to 2.1 h.", "Together these used 40 vCPU-hours."]}}